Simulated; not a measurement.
{"formula": "WMoO6", "space_group": "Amm2", "property": "point defect", "of": {"defect": "Cl on O's site", "site": ["O", "4e", 0.5, 0.2443, 0.3425]}, "method": {"name": "r²SCAN supercell at one k-point, searched from several starting structures in PBEsol, relaxed in VASP, given its energies by single points in our DFT code, corrected for its size, and set against HSE06's band edges", "program": "VASP 6.6.1 for the supercells' structures, with our DFT code for their energies, our DFT code for the band edges and the permittivity, and pydefect 0.10.1 for the correction", "known_error": "Twenty donors' levels were 0.15 eV from measured ones on average, but the seven deeper than 0.1 eV were 0.4 off and the worst 1.4; formation energies were 0.5 eV off for Schottky and Frenkel pairs, nearly all in halides, and a like calculation of neutral oxygen vacancies was 0.8 eV off. All those tests but the oxygen vacancies' had VASP's energies for the supercells, and not our DFT code's. The cells weren't relaxed again in our DFT code, which would usually change the energies only slightly."}, "notes": ["Charges from +1 to −1 were calculated, in a supercell of 64 atoms whose images lie 10.7 Å apart. There, at one mean-value k-point, away from Γ, VASP relaxed nine defect structures with PBEsol, and then, with r²SCAN, the best at each charge that the defect held. A relaxation stops, often at its first step in the second functional, once it is predicted to gain under 4 meV more in the first or 8 meV in the second, and that gain is counted. One that runs out of steps may have up to 50 meV left. The size correction (after Kumagai and Oba) uses a static permittivity of 9 to 176 by axis. Of three sites it is on the one that is lowest at a charge of +1, by 0.12 and 0.69 eV in PBEsol. Its other charges were started only there, and on another site its levels may differ.", "Only the nearest neighbours are listed, so longer bonds may be left out. In such a compound of Mo and W, HSE06's gap may be too wide as well as too narrow, and the levels' depths err with it. The edges' error also passes into the formation energies of charged states, and of those with a shallow or localised carrier.", "The remaining notes are on the crystal's structure and ground state.", "The gap in r²SCAN is typically 20 to 30% too narrow, by our tests."], "caution": "Some of these results are doubtful; see the notes after them.", "structure": {"cell": {"a": 7.364, "b": 5.512, "c": 5.559}, "sites": [["W", "2a", 0, 0, 0], ["Mo", "2b", 0.5, 0, 0.1482], ["O", "4c", 0.2509, 0, 0.0693], ["O", "4d", 0, 0.2455, 0.7965], ["O", "4e", 0.5, 0.2443, 0.3425]], "relaxed_in": "r²SCAN", "starting_structure": "a calculated one from the Materials Project"}, "values": {"host_band_gap_eV": 2.73, "stable_charges": [1, 0], "further_charges_may_be_stable": true, "transition_levels": [{"charges": "+1/0", "above_valence_band_eV": null, "below_conduction_band_eV": null}], "formation_energy_with_fermi_level_at_valence_band_top_eV": {"+1": -0.96, "0": null}, "formation_energy_with_fermi_level_in_mid_gap_eV": 0.41, "growth_for_these_energies": {"favours_the_defect": "most", "chemical_potentials_from_elements_at_0_K_eV": {"Cl": -1.2, "O": -1.22}, "in_equilibrium_with": ["the phases into which the crystal would decompose, in its place", "Cl₂ gas at 1000 K and 1 bar", "solid WO₃ from the Materials Project", "solid Mo₉O₂₆ from the Materials Project"]}, "unpaired_electrons": {"+1": 0, "0": 1}}, "ground_state": {"method": "r²SCAN", "program": "our DFT code", "energy_above_hull_meV_per_atom": 7, "magnetic_order": "none"}, "notes_on_the_results": {"notes": ["Aligned by the mean electrostatic potential, HSE06's valence-band top lies 0.66 eV below r²SCAN's, and its conduction-band bottom 0.28 eV above r²SCAN's, whose gap is 1.79 eV with the supercell's settings. These values leave out spin–orbit coupling, which narrows the ground state's gap by 0.07 eV. Unless it is said below, a deep level stays put while those edges move, so its depth changes by that edge's shift.", "The formation energies and levels are from single points in our DFT code with r²SCAN, at the same k-point, on the structures that VASP relaxed: the perfect cell's and the defect's at charges of +1 and 0, and also as the trapped electron distorts it. The elements' energies are our DFT code's too, as the chemical potentials are. The structures, the spins, the orbitals that decide which states count and the relaxation that follows a capture are VASP's. So are r²SCAN's own gap and band edges above.", "It isn't known whether the defect can turn negative.", "At a charge of +1, it has 2 Mo at 2.47 Å and 7 O at 2.74 to 2.94 Å, where O had 2 Mo at 1.73 to 2.21 Å and 6 O at 2.63 to 2.82 Å, and lies 0.8 Å off the site. At a charge of 0 the defect has the localised electron. 31% of its orbital is on one Mo, with 25% in all on two more Mo nearby. The first Mo's 6 bonds to O, of 1.70 to 2.23 Å, change by between −0.09 and +0.06 Å.", "These energies put the crystal 7 meV per atom above its competing phases of other formulas, which is within the functional's error, so it is taken as level with them, which narrows the chemical potentials' range or fixes them.", "The following capture's numbers are only for information, and aren't settled, since the energy of one of its two charges isn't. At a charge of 0 the defect can capture a hole from the valence-band top, which frees 2.24 eV. The atoms then move, by 1.4 amu^½ Å in mass-weighted distance, and give 0.51 eV to phonons, so the emission peaks at 1.73 eV. Of that relaxation, 0.31 eV is the correction for the cell's size, mostly for the ions' polarisation beyond it. The motion and its forces are only those within the cell. By the forces that set off that motion, the phonons' mean energy is 77 meV, and so the Huang–Rhys factor is 6.7. That makes the band 0.47 eV wide at half its height in the cold, and 0.49 eV at 300 K. The two states' parabolas cross 1.5 eV up, which is the classical barrier to capture without light. Any error in HSE06's gap passes into these energies.", "At a charge of −1 the extra electrons spread widely from each of the search's usual starting structures that settled in PBEsol, whose conduction band lies too low. So three distorted starting structures were relaxed again at a k-point where that band lies 0.63 eV higher. None gave a settled structure with those electrons localised in the gap. A DX centre isn't ruled out.", "At a charge of 0 the electron is loosely trapped. In our tests such ones came out up to 1.1 eV deeper than in HSE06, so that charge's energy and levels aren't settled.", "These numbers aren't settled, and are only for information. With the Fermi level at the valence-band top, the formation energy came out at 1.29 eV at a charge of 0. A localised carrier's energy is from an orbital of the distorted cell without it, and moves with its band edge from r²SCAN to HSE06. Counted from the valence-band top, the runs put the level (+1/0) at 2.24 eV.", "Cl₂ and O₂ are taken as no richer than at 1000 K and 1 bar, and all else is at 0 K. With the Fermi level less than 0.96 eV above the valence-band top its energy is below zero, so it would form until it had pushed the Fermi level back.", "Another form of this crystal is 4 meV per atom lower, so this one may be unstable to a distortion that this supercell can't hold."]}, "run_times": {"this_property": ["Our DFT code, r²SCAN single point, 5 runs: from 5 s (8 atoms, 72 k-points) to 66 s (64 atoms, 1 k-point, spin-polarised) on 4 vCPUs, summing to 2.5 min.", "Our DFT code, HSE06 single point with band energies (8 atoms, 72 k-points, bands at 2 k-points): 24 s on 16 vCPUs (AMD EPYC).", "Our DFT code, r²SCAN single point with band energies, 2 runs (8 atoms, 200 k-points): 11 s (bands at 4 k-points) and 14 s (bands at 18 k-points) on 4 vCPUs.", "Our DFT code, r²SCAN DFPT Γ-point phonons, permittivity and Born charges with their ground state (8 atoms, 128 k-points, further k-points of its own for the field's response): 18 s on 16 vCPUs (AMD EPYC).", "Our DFT code, r²SCAN DFPT Γ-point phonons with their ground state (8 atoms, 512 k-points): 22 s on 16 vCPUs (AMD EPYC).", "pydefect, finite-size charge corrections, 12 runs: 2 to 4 s each on 4 vCPUs (AMD EPYC), summing to 36 s.", "Its runs, timed or not, include those on the perfect crystal, and any on an element, but not those behind its hull of competing phases."]}}